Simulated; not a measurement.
{"formula": "Rb2AgSb", "space_group": "Cmcm", "property": "Bader charges", "method": {"name": "r²SCAN+rVV10, with Bader's analysis of the density", "program": "our DFT code", "known_error": "In our tests on over 100 crystals, our DFT code's and VASP's mean charges of an element differed by 0.01 e in the median, and by about 0.3 e at most, in perchlorates, where our DFT code's match a calculation with all the electrons."}, "notes": ["A Bader charge is not an oxidation state: in a salt it's usually smaller, and in an alloy it also counts how the atoms share the space.", "Our own script averages the atoms' charges, and gives any maximum of the density on a bond between two like atoms of a non-metal or metalloid to those atoms.", "The values leave out spin–orbit coupling.", "The remaining notes are on the crystal's structure and ground state.", "The gap in r²SCAN+rVV10 is typically 20 to 30% too narrow, by our tests."], "structure": {"cell": {"a": 10.888, "b": 8.404, "c": 6.443}, "sites": [["Rb", "8g", 0.17, 0.3505, 0.25], ["Ag", "4a", 0, 0, 0], ["Sb", "4c", 0, 0.7433, 0.25]], "relaxed_in": "r²SCAN+rVV10", "starting_structure": "a calculated one, made by putting other elements into a structure from the Materials Project or the Crystallography Open Database and relaxing it with the learned potential PET-OMat"}, "values": {"mean_charges_e": {"Rb": 0.72, "Ag": -0.34, "Sb": -1.11}, "mean_basin_volumes_Å3": {"Rb": 31.3, "Ag": 34.4, "Sb": 50.3}}, "ground_state": {"method": "r²SCAN+rVV10", "program": "our DFT code", "energy_above_hull_meV_per_atom": 0, "magnetic_order": "none"}, "run_times": {"this_property": ["Our DFT code, r²SCAN+rVV10 single point with Bader charges (8 atoms, 144 k-points): 38 s on 4 vCPUs (Intel Xeon)."]}}